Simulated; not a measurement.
{"formula": "Ni4CoFeS8", "space_group": "F-43m", "property": "orbital make-up of the electronic states", "method": {"name": "r²SCAN, with Löwdin's projections of the states", "program": "our DFT code", "known_error": "In our tests on 61 crystals, our DFT code and VASP agreed within 0.05 eV on a centre and 1 point on a share nine times in ten, but another choice of orbitals often changes a share by 10 to 60% of itself, and typically moves a centre by 0.1 eV, or by 0.3 for an early metal's d and 0.7 for a metal's p."}, "notes": ["Our DFT code projects the states on free atoms' orbitals, made orthogonal by Löwdin's method, and our own script averages over energy, so counts and shares are approximate.", "A shell's centre is the mean energy of the middle 80% of its filled states, over all its element's atoms, and its marks are the means around their 10% and 90% points. Its count includes its share of the bonds, so a formally empty shell has one too.", "Energies are from the Fermi level, and states are counted down to −12 eV, or −17 for S 3p. A shell may have gaps between its marks, so its centre is a mean and needn't be a level. Weight in a distant band can pull a mark far out, and the centre too.", "Densities of states are of both spins, and are converged to about 5%, except beside narrow peaks and in dips. Those at the Fermi level are averaged over about 0.1 eV, so beside a steep edge they take in its tail.", "The rest of the states lies in shells that aren't named, such as most elements' outer s, or in no orbital, as between the atoms. Most metals' empty p shells aren't projected on, so their neighbours' counts and shares take in part of that weight.", "The remaining notes are on the crystal's structure and ground state.", "Without a U, r²SCAN can turn an insulating sulfide or selenide with moments into a metal, as r²SCAN did GaV₄S₈ in our tests, though most such metals had no gap in HSE06 either.", "r²SCAN can give a metal moments that are too large, or that the real one lacks, and can choose the wrong order."], "values": {"filled_shells": {"Ni 3d": {"electrons_per_atom": 8.5, "centre_eV": -2.58, "lower_mark_eV": -4.7, "upper_mark_eV": -1.2}, "Co 3d": {"electrons_per_atom": 7.5, "centre_eV": -2.57, "lower_mark_eV": -4.9, "upper_mark_eV": -0.7}, "Fe 3d": {"electrons_per_atom": 6.4, "centre_eV": -3.27, "lower_mark_eV": -5.3, "upper_mark_eV": -0.7}, "S 3p": {"electrons_per_atom": 4.6, "centre_eV": -3.86, "lower_mark_eV": -6.2, "upper_mark_eV": -1.0}}, "states_at_the_fermi_level_per_eV_per_atom": 0.58, "mean_states_per_eV_per_atom_in_ranges_from_the_fermi_level": {"−1.5 to 0 eV": 0.68, "−0.3 to 0 eV": 0.68, "0 to 0.3 eV": 0.34, "0 to 1.5 eV": 0.48}, "shares_at_the_fermi_level_percent": {"S 3p": 45, "Ni 3d": 19, "Co 3d": 16, "Fe 3d": 15, "the rest": 5}, "states_at_the_fermi_level_per_eV_per_atom_of_its_element": {"Ni 3d": 0.39, "Co 3d": 1.29, "Fe 3d": 1.17, "S 3p": 0.46}}, "structure": {"cell": {"a": 9.57}, "sites": [["Ni", "16e", 0.6252, 0.6252, 0.6252], ["Co", "4a", 0, 0, 0], ["Fe", "4c", 0.25, 0.25, 0.25], ["S", "16e", 0.3838, 0.3838, 0.3838], ["S", "16e", 0.8669, 0.8669, 0.8669]], "relaxed_in": "r²SCAN", "starting_structure": "a calculated one from the Alexandria database"}, "ground_state": {"method": "r²SCAN", "program": "our DFT code", "energy_above_hull_meV_per_atom": 25, "magnetic_order": "ferrimagnetic"}, "notes_on_the_results": {"notes": ["Within 1.5 eV of the Fermi level the density of states, per eV and atom and averaged over about 0.1 eV, is highest (1.14) at −1.10 eV. Within 1.5 eV of the Fermi level it is lowest (0.17) at +0.40 eV."]}, "run_times": {"this_property": ["Our DFT code, r²SCAN single point with density of states (14 atoms, 7×7×7 k-mesh, 12×12×12 k-mesh for the density of states, spin-polarised): 40 s on 16 vCPUs (AMD EPYC)."]}}